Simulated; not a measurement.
{"formula": "Cu3NbTe2S2", "space_group": "Cmm2", "property": "dielectric response", "method": {"name": "r²SCAN perturbation theory, at 0 K", "program": "dft", "known_error": "In our tests against measurements, in r²SCAN, electronic permittivities over 5, in transition metals' compounds, were typically 16% too high (12 crystals), and static ones under 20 in those compounds were 13% off (10, mostly measured at room temperature)."}, "notes": ["In our tests on crystals that have gaps under 1.5 eV and no Pb or Bi, the electronic permittivity was up to 40% off.", "Our six compounds of Cu had electronic permittivities 15 to 38% too high.", "The indices and the reflectance, at normal incidence, hold well below the gap and above the vibrations, and the polarisability is by Clausius and Mossotti's relation. A single permittivity is a mean over directions, and the single index and the reflectance follow from the mean electronic permittivity. The principal indices are listed lowest first, and the birefringence is their spread.", "Tensors have x along a and y in the plane of a and b, and a Born tensor is that of the atom at its site's listed position, with a row for each direction of the field. An element's sites are numbered in the structure's order.", "The listed frequencies are harmonic, at Γ and transverse, with each degenerate set given once. Stability away from Γ wasn't calculated.", "The static permittivity is for a cell that keeps its shape, so it leaves out any part from a piezoelectric strain.", "The values leave out spin–orbit coupling.", "The remaining notes are on the crystal's structure and ground state.", "r²SCAN puts Cu's and Ag's filled d levels too high, so such a compound's gap is typically 0.6 to 1.1 eV too narrow, and can close."], "caution": "Some of these results are doubtful; see the notes after them.", "values": {"static_permittivity": 7.98, "electronic_permittivity": 7.67, "ionic_permittivity": 0.31, "refractive_index": 2.77, "principal_refractive_indices": [2.692, 2.702, 2.907], "birefringence": 0.216, "reflectance_below_the_gap": 0.22, "electronic_polarisability_Å3_per_formula_unit": 30.9, "static_permittivity_tensor": [[8.69, 0, 0], [0, 7.71, 0], [0, 0, 7.54]], "electronic_permittivity_tensor": [[8.45, 0, 0], [0, 7.3, 0], [0, 0, 7.25]], "born_charges_e": [{"site": "Cu1", "mean": 0.25, "tensor": [[0.35, 0, 0], [0, 0.28, 0], [0, 0, 0.11]]}, {"site": "Cu2", "mean": 0.28, "tensor": [[0.14, -0.07, 0], [-0.1, 0.34, 0], [0, 0, 0.35]]}, {"site": "Nb", "mean": 1.63, "tensor": [[1.45, 0, 0], [0, 1.7, 0], [0, 0, 1.75]]}, {"site": "Te", "mean": -0.38, "tensor": [[-0.86, 0, -0.74], [0, 0.06, 0], [-0.66, 0, -0.35]]}, {"site": "S", "mean": -0.83, "tensor": [[-0.18, 0, 0], [0, -1.39, 0.79], [0, 0.81, -0.93]]}], "infrared_active_frequencies_cm-1": [71, 81, 126, 128, 132, 134, 136, 141, 162, 164, 164, 229, 236, 237, 258, 285, 413, 418], "permittivity_that_each_adds": [0.01, 0.01, 0.01, 0.01, 0.01, 0.0, 0.01, 0.0, 0.01, 0.0, 0.03, 0.0, 0.0, 0.0, 0.01, 0.05, 0.06, 0.09], "other_optical_frequencies_cm-1": [77, 137, 243], "highest_polar_longitudinal_frequency_cm-1": 426}, "structure": {"cell": {"a": 7.96, "b": 8.292, "c": 5.693}, "sites": [["Cu", "2a", 0, 0, 0], ["Cu", "4c", 0.25, 0.25, 0.467], ["Nb", "2a", 0, 0, 0.4872], ["Te", "4d", 0.2726, 0, 0.7507], ["S", "4e", 0, 0.2266, 0.2506]], "relaxed_in": "r²SCAN", "starting_structure": "a calculated one, made by putting other elements into a structure from the Materials Project or the Crystallography Open Database and relaxing it with the learned potential PET-OMat"}, "ground_state": {"method": "r²SCAN", "program": "dft", "energy_above_hull_meV_per_atom": 15, "magnetic_order": "none"}, "notes_on_the_results": {"notes": ["The k-mesh may be coarse for the vibrations. It wasn't refined further, since a small error in their forces would change the static permittivity by under 4%.", "Of the 0.31 that the ions add to the mean permittivity, 0.09 comes from the vibration at 418 cm⁻¹ (kinetic energy 68% S and 30% Nb), 0.06 from that at 413 cm⁻¹ (79% S and 20% Nb) and 0.05 from that at 285 cm⁻¹ (63% Nb, 22% Te and 10% S). The polar vibrations' mean frequency, weighted by what each adds and taken over inverse squares, is 214 cm⁻¹. That leaves out those under 81 cm⁻¹, which together add only 0.01.", "The lowest optical vibration's kinetic energy is 53% Te and 43% Cu, and the highest one's 68% S and 30% Nb."]}, "run_times": {"this_property": ["r²SCAN DFPT Γ-point phonons, permittivity and Born charges with their ground state (8 atoms, 96 k-points, further k-points of its own for the field's response): 88 s on 16 vCPUs (Intel Xeon)."]}}